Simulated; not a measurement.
{"formula": "K8Au2OSe", "space_group": "Cmmm", "property": "plasma frequency and Fermi velocity", "method": {"name": "r²SCAN", "program": "The DFT code and BoltzTraP2 26.3.1", "known_error": "In our tests on 28 metals, its plasma frequencies missed the measured ones by 13% in the median and were mostly too high, most of all in the magnets Fe and FeSn, at 1.7 and 2.6 times the measured."}, "notes": ["BoltzTraP2 interpolated the bands from 328 irreducible k-points. The sums over the Fermi surface are at 300 K, without spin–orbit coupling. The plasma frequency is Drude's, unscreened. All electrons are taken to have one mean free path λ, which isn't calculated. Correlations that make electrons heavier are left out."], "values": {"plasma_frequency_eV": 1.33, "rms_fermi_velocity_1e5_m_per_s": 3.07, "resistivity_times_mean_free_path_1e-16_ohm_m2": 95.5, "lowest_plasma_frequency_eV": 0.99, "highest_plasma_frequency_eV": 1.66, "resistivity_times_mean_free_path_along_best_axis_1e-16_ohm_m2": 55.9, "resistivity_times_mean_free_path_along_worst_axis_1e-16_ohm_m2": 167}, "structure": {"cell": {"a": 10.413, "b": 10.951, "c": 8.73}, "sites": [["K", "4i", 0, 0.2674, 0], ["K", "4j", 0, 0.1975, 0.5], ["K", "8o", 0.3187, 0, 0.2097], ["Au", "4k", 0, 0, 0.166], ["O", "2b", 0.5, 0, 0], ["Se", "2c", 0.5, 0, 0.5]], "relaxed_in": "r²SCAN", "starting_structure": "a calculated one from the Alexandria database"}, "ground_state": {"method": "r²SCAN", "program": "dft", "energy_above_hull_meV_per_atom": 80, "magnetic_order": "none"}, "notes_on_the_results": {"notes": ["The plasma frequency is 1.66 eV along b, 1.24 along c and 0.99 along a, with a root mean square of 1.33. On their own k-mesh, these sums have 0.30 states per eV and atom at the Fermi level.", "The resistivity times λ is 55.9 × 10⁻¹⁶ Ω m² along b, 133 along c and 167 along a, with a harmonic mean of 95.5.", "The remaining notes are on the crystal's structure and ground state.", "The crystal's relaxation began in space group P2/m with 12 atoms in the primitive cell, and ended within 0.03 Å of the higher symmetry of space group Cmmm."]}, "run_times": {"this_property": ["r²SCAN single point with band energies, 5 runs (12 atoms, 96 k-points): from 18 s (bands at 50 k-points) to 50 s (bands at 320 k-points) on 16 vCPUs (Intel Xeon), summing to 3.0 min.", "BoltzTraP2, band interpolation and Boltzmann transport, 3 runs (12 atoms, 3 bands): from 3 s (50 irreducible k-points) to 3 s (328 irreducible k-points) on 4 vCPUs (AMD EPYC), summing to 9 s.", "Together these used 48 vCPU-minutes."]}}